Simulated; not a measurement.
{"formula": "KF", "space_group": "Pm-3m", "property": "phonon spectrum", "method": {"name": "harmonic phonons by finite displacements in r²SCAN", "program": "The DFT code for the forces and phonopy 4.13 for the interpolation, with our own scripts for the force constants and sums", "known_error": "In our tests of r²SCAN on insulators without moments, the highest optical frequency at Γ, without any longitudinal shift, was typically 1.3% from the measured one (91 crystals) and the entropy at 298 K 1.2% (62), with nine in ten within about 6 and 4%, but one soft polar mode was 30% too low."}, "notes": ["The force constants are from frozen waves at 19 distinct wavevectors, on a superlattice that is at least 22 Å across.", "The LO–TO splitting is from Born charges and ε∞ found by perturbation theory with r²SCAN.", "The optical frequencies at Γ are without the shift of the longitudinal modes.", "The sums over the modes are given whether or not the crystal survives to each temperature, and leave out anharmonicity and thermal expansion.", "An instability between the calculated wavevectors could be missed, as could a weak one to a uniform strain.", "The Debye temperature is that of a Debye spectrum with the same mean frequency, and can lie far from the usual one, which rests on the sound waves.", "The dispersion's lines are in the reciprocal axes of the conventional cell, and run from Γ up to the wave that doubles the primitive cell. A point with * is interpolated, which is least sure for the lowest branches, and can make a real mode imaginary. At ζ = 0 the longitudinal modes have their shift for that direction.", "The remaining notes are on the crystal's structure and ground state.", "A real form can lie above another if it is made at high pressure or temperature. DFT can also misrank two forms, as r²SCAN puts rutile above anatase, and hcp Co above bcc.", "The gap of a halide in r²SCAN is typically 25 to 35% too narrow, by our tests."], "structure": {"cell": {"a": 3.179}, "sites": [["K", "1a", 0, 0, 0], ["F", "1b", 0.5, 0.5, 0.5]], "relaxed_in": "r²SCAN", "starting_structure": "a calculated one from the Materials Project"}, "values": {"has_imaginary_modes": false, "highest_frequency_cm-1": 323, "optical_frequencies_at_gamma_cm-1": [164, 164, 164], "highest_longitudinal_frequency_at_gamma_cm-1": 323, "frequencies_at_zone_boundary_cm-1": {"M": [60, 123, 178, 178, 216, 216], "X": [78, 78, 138, 138, 224, 283], "R": [164, 164, 164, 216, 216, 216]}, "dispersion_cm-1": {"(ζ, 0, 0)": {"ζ = 0": [0, 0, 0, 164, 164, 323], "ζ = 1/8*": [26, 26, 76, 161, 161, 320], "ζ = 1/4": [50, 50, 145, 153, 153, 311], "ζ = 3/8*": [70, 70, 144, 144, 198, 295], "ζ = 1/2": [78, 78, 138, 138, 224, 283]}, "(ζ, ζ, 0)": {"ζ = 0": [0, 0, 0, 164, 164, 323], "ζ = 1/8": [35, 71, 86, 158, 172, 309], "ζ = 1/4": [59, 129, 144, 152, 191, 272], "ζ = 3/8": [64, 128, 166, 181, 209, 229], "ζ = 1/2": [60, 123, 178, 178, 216, 216]}, "(ζ, ζ, ζ)": {"ζ = 0": [0, 0, 0, 164, 164, 323], "ζ = 1/8*": [74, 74, 93, 170, 170, 299], "ζ = 1/4": [129, 129, 150, 186, 186, 242], "ζ = 3/8*": [156, 156, 165, 207, 207, 211], "ζ = 1/2": [164, 164, 164, 216, 216, 216]}}, "density_of_states": {"bin_width_cm-1": 20, "percent_of_modes": [0, 1, 2, 7, 6, 5, 9, 16, 18, 13, 10, 4, 3, 3, 2, 1, 0]}, "mean_frequency_cm-1": 165, "mean_frequency_by_element_cm-1": {"K": 139, "F": 190}, "debye_temperature_of_the_mean_frequency_K": 316, "widest_gap_cm-1": 0, "zero_point_energy_meV_per_atom": 30.6, "vibrational_free_energy_meV_per_atom": {"50 K": 30, "100 K": 27, "200 K": 8, "298 K": -21, "600 K": -154, "1000 K": -390}, "vibrational_entropy_J_per_K_mol_atoms": {"50 K": 2.8, "100 K": 10.6, "200 K": 24.0, "298 K": 33.2, "600 K": 50.1, "1000 K": 62.7}, "isochoric_heat_capacity_J_per_K_mol_atoms": {"50 K": 6.6, "100 K": 15.9, "200 K": 22.0, "298 K": 23.5, "600 K": 24.6, "1000 K": 24.8}, "isochoric_specific_heat_at_298_K_J_per_g_K": 0.811, "mean_on_site_force_constant_N_per_m": {"K": 51, "F": 43}, "rms_displacement_along_one_axis_at_298_K_Å": {"K": 0.13, "F": 0.128}, "rms_displacement_along_one_axis_at_0_K_Å": {"K": 0.061, "F": 0.072}}, "measured": ["Measured on KF (NaCl structure, Fm-3m): Debye temperature 332.8 K (from elastic constants, near 0 K).", "Measured on KF (Fm-3m): Debye temperature 335 K.", "Measured on KF (Fm-3m): Debye temperature 335 K (from measurements near half the Debye temperature).", "Measured on KF (Fm-3m): heat capacity 49.1 J/(mol K) (298 K).", "Measured on KF (Fm-3m): heat capacity 49 J/(mol K) (298 K).", "Measured on KF (Fm-3m): heat capacity 49.04 J/(mol K) (298 K).", "Measured on KF (Fm-3m): highest zone-centre phonon 185.8 cm⁻¹.", "Measured on KF (Fm-3m): standard entropy 66.6 J/(mol K) (298 K).", "Measured on KF (Fm-3m): standard entropy 66.57 J/(mol K) (298 K).", "Measured on KF (Fm-3m): standard entropy 66.6 J/(mol K) (298.15 K, evaluated compilation).", "Measured on KF (cubic, Fm-3m): zone-centre LO phonon 326 cm⁻¹."], "ground_state": {"method": "r²SCAN", "program": "dft", "energy_above_hull_meV_per_atom": 57, "magnetic_order": "none"}, "notes_on_the_results": {"notes": ["The zone's boundary is listed only where a wave doubles the cell. The softest mode there has 100% of its kinetic energy on K. K moves furthest.", "The spectrum has no gap wider than 6 cm⁻¹.", "The remaining notes are on the crystal's structure and ground state.", "The crystal lies 57 meV per atom above another structure of this formula, a measured one (COD 9008652) in space group Fm-3m."]}, "run_times": {"this_property": ["r²SCAN single point, 28 runs: from 3 s (2 atoms, 256 k-points) to 19 s (16 atoms, 32 k-points) on 4 vCPUs (AMD EPYC), summing to 4.8 min.", "r²SCAN DFPT permittivity and Born charges with their ground state (2 atoms, 256 k-points, further k-points of its own for the field's response): 7 s on 4 vCPUs (AMD EPYC).", "phonopy, phonon spectrum and thermal properties from given force constants (2 atoms): 2 s on 4 vCPUs (AMD EPYC).", "phonopy, phonon density of states from given force constants (2 atoms): 6 s on 4 vCPUs (AMD EPYC).", "phonopy, phonon dispersion from given force constants (2 atoms): 2 s on 4 vCPUs (AMD EPYC).", "Together these used 20 vCPU-minutes."]}}